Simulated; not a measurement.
{"formula": "Mn2NbV3(PO4)6", "space_group": "P1", "property": "relaxed structure and formation energy", "method": {"name": "r²SCAN+U (U = 1.7 eV on Mn and 1 eV on V)", "program": "dft", "known_error": "On oxides and halides with a U in our tests, it missed measured formation enthalpies by 0.03 eV per atom and volumes by 1% on average. Its competing phases and elements may have used any of our builds. Put on one zero, their energies agreed within 0.13 meV per atom in nine of ten, but about one magnetic run in fifty ended in another state."}, "notes": ["A learned potential took the relaxation's first steps, and DFT finished it. No distortion of lower symmetry was looked for, except any that an order of spins or orbitals brings, so the crystal may be unstable against one.", "The hull is built from a list of measured and predicted phases of these elements, in the same method. Most of those were relaxed by a learned potential and then loosely by DFT, which in a few left the potential's cell as it was.", "The energies of the metals with a U, and of O₂, F₂ and Cl₂, each have a shift that is fitted to measured formation enthalpies.", "A label such as Mn1 counts that element's sites, in the structure's order.", "Its gap is called direct or indirect in the zone of the magnetic cell, which is twice as large as the crystal's primitive cell and folds its bands.", "In our tests on oxides, the gap in r²SCAN with a U missed measured ones by 0.5 eV on average, and was about as often too wide as too narrow.", "r²SCAN+U can choose the wrong magnetic order, or give one to a crystal that really has none.", "With a U, an order of the d orbitals can distort a crystal far more than it really does."], "caution": "Some of these results are doubtful; see the notes after them.", "values": {"formation_energy_eV_per_atom": -2.567, "energy_above_hull_meV_per_atom": 15, "band_gap_eV": 1.49, "gap_is_direct": false, "least_direct_gap_eV": 1.5, "density_g_per_cm3": 3.4, "volume_Å3_per_atom": 12.55, "magnetic_order": "antiferromagnetic", "kind_of_order_is_decided_in_this_method": true, "net_moment_μB_per_formula_unit": 0.0, "dimensions_of_bonding": 3, "is_polar": true, "nearest_neighbours_Å": {"P–O": 1.49, "Nb–O": 1.91, "V–O": 1.92, "Mn–O": 2.16}, "neighbours": {"Mn1 and Mn2": "6 O at 2.16 to 2.36 Å", "Nb": "6 O at 1.91 to 2.04 Å [NbO₆ octahedron, angles 80 to 96°]", "V1, V2 and V3": "6 O at 1.92 to 2.08 Å [VO₆ octahedron, angles 79 to 97°]", "P1, P2, P3, P4, P5 and P6": "4 O at 1.49 to 1.59 Å", "O1, O5, O6, O9, O10, O13, O14, O18 and O21": "1 P at 1.53 to 1.55 Å, 1 V at 2.00 to 2.08 Å and 1 Mn at 2.16 to 2.25 Å", "O2, O17 and O22": "1 P at 1.58 to 1.59 Å, 1 Nb at 2.02 to 2.04 Å (P–O–Nb 135 to 136°) and 1 Mn at 2.31 to 2.36 Å", "O3, O4, O7, O8, O11, O12, O16, O20 and O24": "1 P at 1.49 to 1.51 Å and 1 V at 1.92 to 1.99 Å (P–O–V 150 to 157°)", "O15, O19 and O23": "1 P at 1.57 Å and 1 Nb at 1.91 to 1.92 Å (P–O–Nb 157 to 159°)"}, "shortest_distances_of_other_pairs_Å": {"Mn–V": 2.94, "Mn–Nb": 3.12}, "lowest_mixture_of_other_formulas": [{"formula": "VPO4", "space_group": "Cmcm", "share_of_atoms": 0.5, "formation_energy_eV_per_atom": -2.574, "structure_is_from": "the Materials Project"}, {"formula": "Mn2P2O7", "space_group": "C2/m", "share_of_atoms": 0.306, "formation_energy_eV_per_atom": -2.459}, {"formula": "NbO(PO4)", "space_group": "P2_1/c", "share_of_atoms": 0.194, "formation_energy_eV_per_atom": -2.8, "structure_is_from": "the Materials Project"}], "energy_above_that_mixture_meV_per_atom": 15}, "structure": {"cell": {"a": 8.579, "b": 8.595, "c": 8.612, "alpha": 119.6, "beta": 90.27, "gamma": 119.86}, "sites": [["Mn", "1a", 0, 0, 0], ["Mn", "1a", 0.4971, 0.0063, 0.5045], ["Nb", "1a", 0.8531, 0.2975, 0.1502], ["V", "1a", 0.1392, 0.7205, 0.8632], ["V", "1a", 0.3531, 0.2908, 0.6462], ["V", "1a", 0.6396, 0.7273, 0.3638], ["P", "1a", 0.0398, 0.8099, 0.2591], ["P", "1a", 0.2512, 0.5102, 0.4677], ["P", "1a", 0.448, 0.2189, 0.9624], ["P", "1a", 0.5347, 0.7955, 0.0449], ["P", "1a", 0.7434, 0.513, 0.5526], ["P", "1a", 0.9562, 0.2188, 0.7533], ["O", "1a", 0.0552, 0.8374, 0.0962], ["O", "1a", 0.0863, 0.3383, 0.2684], ["O", "1a", 0.1139, 0.1947, 0.699], ["O", "1a", 0.1823, 0.6181, 0.6181], ["O", "1a", 0.2321, 0.97, 0.4172], ["O", "1a", 0.2573, 0.0341, 0.9413], ["O", "1a", 0.303, 0.3771, 0.4921], ["O", "1a", 0.3833, 0.8275, 0.0098], ["O", "1a", 0.4113, 0.6869, 0.4491], ["O", "1a", 0.4437, 0.1877, 0.7703], ["O", "1a", 0.4909, 0.4339, 0.1202], ["O", "1a", 0.5069, 0.5888, 0.8864], ["O", "1a", 0.554, 0.8297, 0.2398], ["O", "1a", 0.5835, 0.3247, 0.5565], ["O", "1a", 0.6122, 0.2002, 0.0111], ["O", "1a", 0.6859, 0.6316, 0.5122], ["O", "1a", 0.7352, 0.9882, 0.0734], ["O", "1a", 0.7618, 0.0444, 0.5948], ["O", "1a", 0.8109, 0.401, 0.3889], ["O", "1a", 0.883, 0.8283, 0.3225], ["O", "1a", 0.9078, 0.6823, 0.742], ["O", "1a", 0.9327, 0.1831, 0.9178], ["O", "1a", 0.9876, 0.5778, 0.19], ["O", "1a", 0.9973, 0.4402, 0.826]], "relaxed_in": "r²SCAN+U (U = 1.7 eV on Mn and 1 eV on V)", "before_relaxation": {"source": "a calculated one from the Materials Project", "space_group": "R3", "cell": {"a": 8.726, "c": 21.389}, "sites": [["Mn", "3a", 0, 0, 0], ["Mn", "3a", 0, 0, 0.4963], ["Nb", "3a", 0, 0, 0.6443], ["V", "3a", 0, 0, 0.1438], ["V", "3a", 0, 0, 0.3553], ["V", "3a", 0, 0, 0.8574], ["P", "9b", 0.0002, 0.2961, 0.7529], ["P", "9b", 0.0459, 0.6714, 0.9167], ["O", "9b", 0.0046, 0.8067, 0.1905], ["O", "9b", 0.0191, 0.1848, 0.4214], ["O", "9b", 0.0189, 0.8336, 0.9217], ["O", "9b", 0.1387, 0.47, 0.4768], ["O", "9b", 0.1385, 0.668, 0.9769], ["O", "9b", 0.1426, 0.4756, 0.359], ["O", "9b", 0.1664, 0.685, 0.247], ["O", "9b", 0.1676, 0.4798, 0.7449]]}}, "notes_on_the_results": {"notes": ["The crystal's relaxation began in space group R3 with 36 atoms in the primitive cell, and didn't keep that symmetry.", "Through its 6 O, Mn1 shares faces with 1 Nb and 1 V, and corners with 6 P. Through its 6 O, Mn2 shares faces with 2 V, and corners with 6 P. Through its 6 O, Nb shares a face with 1 Mn, and corners with 6 P. Through its 6 O, each V shares a face with 1 Mn, and corners with 6 P. Through its 4 O, each P shares corners with 2 Mn, 1 Nb and 3 V.", "The formation energy is relative to Mn's fitted energy, bcc Nb, V's fitted energy, black P (measured enthalpies usually start from red P or else from white P, which lies higher) and O₂'s fitted energy.", "No other structure of this formula was found to lie lower.", "Occupations of the d shells' natural orbitals, out of 1 for each spin, with U = 1.7 eV on Mn and 1 eV on V: Mn2, majority 1.00 × 2, 0.99 × 3 and minority 0.07 × 2, 0.02 × 3; Mn1, majority 1.00 × 2, 0.99 × 3 and minority 0.07 × 2, 0.02 × 3; V2, majority 0.99 × 2, 0.23, 0.20, 0.13 and minority 0.20, 0.18, 0.10, 0.07, 0.06; V1, majority 0.99, 0.98, 0.23, 0.20, 0.14 and minority 0.20, 0.19, 0.10, 0.07 × 2. Other sites are left out.", "The electrons with a U may settle in several states, and this is the lowest that a search found in this cell. The orbitals with a U have less symmetry than the starting structure, and the atoms were free to follow."]}, "run_times": {"relaxation_and_ground_state": ["The learned potential PET-OMat, first guess at the structure, which DFT may not use (36 atoms): 17 s on 4 vCPUs (Intel Xeon).", "r²SCAN+U single point (36 atoms, 3×3×3 k-mesh, spin-polarised): 45 s on 16 vCPUs (AMD EPYC).", "r²SCAN+U search for the lowest filling of the orbitals, 2 runs (36 atoms, spin-polarised, light settings): 18 min (8 k-points) and 27 min (9 k-points) on 4 vCPUs (AMD EPYC).", "r²SCAN+U search for the lowest filling of the orbitals (72 atoms, 4 k-points, spin-polarised, light settings): 62 s on 16 vCPUs (AMD EPYC).", "r²SCAN+U single point, 76 runs (spin-polarised): from 19 s (36 atoms, 24 k-points, light settings) to 5.2 min (72 atoms, 60 k-points) on 16 vCPUs (AMD EPYC), summing to 62 min.", "r²SCAN+U relaxation, 8 runs (spin-polarised): from 76 s (36 atoms, 3×3×3 k-mesh, 7 steps) to 3.6 min (36 atoms, 120 k-points, 2 steps) on 16 vCPUs (AMD EPYC), summing to 18 min.", "r²SCAN+U single point with band energies, 2 runs (72 atoms, 60 k-points, spin-polarised): 7.1 min (bands at 70 k-points) and 8.2 min (bands at 96 k-points) on 16 vCPUs (AMD EPYC).", "Together these used 29 vCPU-hours."]}}